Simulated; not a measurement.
{"formula": "SiBr2", "space_group": "C2/c", "property": "orbital make-up of the electronic states", "method": {"name": "r²SCAN+rVV10, with Löwdin's projections of the states", "program": "our DFT code", "known_error": "In our tests on 61 crystals, our DFT code and VASP agreed within 0.05 eV on a centre and 1 point on a share nine times in ten, but another choice of orbitals often changes a share by 10 to 60% of itself, and typically moves a centre by 0.1 eV, or by 0.3 for an early metal's d and 0.7 for a metal's p."}, "notes": ["Our DFT code projects the states on free atoms' orbitals, made orthogonal by Löwdin's method, and our own script averages over energy, so counts and shares are approximate.", "A shell's centre is the mean energy of the middle 80% of its filled states, over all its element's atoms, and its marks are the means around their 10% and 90% points. Its count includes its share of the bonds, so a formally empty shell has one too.", "Energies are from the valence-band top, and states are counted down to −17 eV. A shell may have gaps between its marks, so its centre is a mean and needn't be a level. Weight in a distant band can pull a mark far out, and the centre too.", "The shares of the highest filled and the lowest empty state are means over any states that are degenerate with them. Those within 0.3 eV can differ, since a flatter band nearby can outweigh that state.", "The rest of the states lies in shells that aren't named, such as most elements' outer s, or in no orbital, as between the atoms.", "These states are calculated without spin–orbit coupling, which would split Br 4p.", "The remaining notes are on the crystal's structure and ground state.", "In a crystal of molecules, the gap in r²SCAN+rVV10 was typically 35 to 45% narrower than by G₀W₀ in our tests."], "values": {"filled_shells": {"Si 3p": {"electrons_per_atom": 2.4, "centre_eV": null, "lower_mark_eV": null, "upper_mark_eV": -1.1}, "Br 4p": {"electrons_per_atom": 5.3, "centre_eV": -2.39, "lower_mark_eV": -4.9, "upper_mark_eV": -1.2}}, "shares_within_0.3_eV_of_the_valence_band_top_percent": {"Br 4p": 60, "Si 3p": 36, "the rest": 4}, "shares_within_0.3_eV_of_the_conduction_band_bottom_percent": {"Si 3p": 35, "Br 4p": 32, "the rest": 33}, "shares_of_the_highest_filled_state_percent": {"Br 4p": 61, "Si 3p": 35, "the rest": 4}, "shares_of_the_lowest_empty_state_percent": {"Si 3p": 36, "Br 4p": 30, "the rest": 33}}, "structure": {"cell": {"a": 18.222, "b": 10.004, "c": 14.162, "beta": 110.7}, "sites": [["Si", "8f", 0.1233, 0.2003, 0.4878], ["Si", "8f", 0.15, 0.3993, 0.4171], ["Si", "8f", 0.2187, 0.0356, 0.503], ["Br", "8f", 0.0097, 0.1138, 0.3927], ["Br", "8f", 0.073, 0.4386, 0.9341], ["Br", "8f", 0.1229, 0.2537, 0.6396], ["Br", "8f", 0.1323, 0.37, 0.2555], ["Br", "8f", 0.1977, 0.1369, 0.0881], ["Br", "8f", 0.2023, 0.0175, 0.8449]], "relaxed_in": "r²SCAN+rVV10", "starting_structure": "a measured one from the Crystallography Open Database"}, "ground_state": {"method": "r²SCAN+rVV10", "program": "our DFT code", "energy_above_hull_meV_per_atom": 50, "magnetic_order": "none"}, "notes_on_the_results": {"notes": ["Part of Si 3p lies far down, among the s bands, which pull its lower mark down to −13.6 eV, and can pull its centre too, which comes out at −4.76 eV, so neither is given as a value."]}, "run_times": {"this_property": ["Our DFT code, r²SCAN+rVV10 single point with density of states (36 atoms, 3×3×3 k-mesh, 245-point k-mesh for the density of states): 3.7 min on 16 vCPUs (Intel Xeon)."]}}